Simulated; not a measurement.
{"material": "Sb(0001) on Si-ended Mo₃Si(110) (A15 structure)", "family": "metal films on silicides and a germanide", "design": {"metal": "Sb(0001)", "substrate": "Mo3Si(110):Si"}, "interface": "Sb(0001) on Si-ended Mo₃Si(110) (A15 structure)", "metal_structure": "α-arsenic", "model": "A clean film on a clean face, at 0 K. It is strained to a common cell with at least six of its atoms to a layer, and never to a smaller one or a multiple of that, even where the two lattices match, so it usually meets the face at many different sites. The work of adhesion is the work to part them, or twice the metal's surface energy if that is less. The contact angle follows from it by the Young–Dupré equation.", "method": "r²SCAN+rVV10 with PAW at 450 eV, in the DFT code. The learned potential PET-MAD searched for the face's reconstruction and the film's placing, and DFT relaxed the lowest that it found, with the ceramic's lower half held and the film's outer layers rigid. There is no dipole correction. Each material's crystal and surface energy, and an insulator's band edges, were calculated once beforehand, and aren't among this design's timed runs.", "check_against_measurements": {"summary": "No measurement of wetting was found for these crystals, so the values are unchecked. On insulating oxides and halides, the same method's changes were 0.73 J/m² off, against 0.84 for predicting none.", "properties": {}}, "warnings": ["This face's ending names its highest atoms, or an ionic crystal's highest cation, which needn't make up its whole outer plane.", "To fit the cell, the film is strained by over 7% in one direction, far more than a thick film would hold. The work to part is that strained film's, while the metal's surface energy, which sets the contact angle and caps the work of adhesion, is the unstrained one."], "caution": "Some of these results are doubtful; see the notes after them.", "work_of_adhesion_J_per_m2": 0.6, "work_to_part_J_per_m2": 1.24, "work_to_part_before_sides_relax_J_per_m2": 1.59, "work_to_part_by_PET_MAD_J_per_m2": 0.91, "given_back_as_sides_relax_J_per_m2": {"film": 0.27, "ceramic": 0.08}, "contact_angle_degrees": 0, "metal_surface_energy_J_per_m2": 0.3, "ceramic_surface_energy_mean_of_both_faces_J_per_m2": 3.19, "first_layer_above_highest_ceramic_atom_angstrom": 2.08, "first_layer_to_nearest_ceramic_atom": {"Sb–Mo": {"least_angstrom": 2.76, "mean_angstrom": 2.78, "film_atoms": 8, "film_atoms_near_the_least": 8, "near_means_within_angstrom": 0.35}, "Sb–Si": {"least_angstrom": 3.06, "mean_angstrom": 3.2, "film_atoms": 8, "film_atoms_near_the_least": 8, "near_means_within_angstrom": 0.35}}, "in_the_top_angstrom_of_a_cell_of_the_bare_face": "2 Si and 2 Mo", "area_angstrom2": 134.4, "film_principal_strains": [0.0835, -0.0441], "angle_as_laid_between_film_shortest_in_plane_bond_and_face_shortest_repeat_degrees": 11.4, "k_mesh": [3, 2, 1], "crystals": ["Mo₃Si is indexed in Pm-3n, with a = 4.874 Å, as DFT relaxed it. It started from the Crystallography Open Database's entry 1539541, which PET-MAD relaxed first.", "Sb is indexed in R-3m, with a = 4.328 Å, c = 11.344 Å, as DFT relaxed it. It started from the Crystallography Open Database's entry 9009655, which PET-MAD relaxed first."], "structure_relaxed_by_PET_MAD": {"cell_angstrom": [[-6.893, 4.874, 0.0], [-6.893, -14.622, 0.0], [0.0, 0.0, 31.666]], "elements": ["Mo", "Mo", "Mo", "Mo", "Mo", "Mo", "Mo", "Mo", "Mo", "Mo", "Mo", "Mo", "Mo", "Mo", "Mo", "Mo", "Mo", "Mo", "Mo", "Mo", "Mo", "Mo", "Mo", "Mo", "Si", "Si", "Si", "Si", "Si", "Si", "Si", "Si", "Mo", "Mo", "Mo", "Mo", "Mo", "Mo", "Mo", "Mo", "Mo", "Mo", "Mo", "Mo", "Mo", "Mo", "Mo", "Mo", "Mo", "Mo", "Mo", "Mo", "Mo", "Mo", "Mo", "Mo", "Si", "Si", "Si", "Si", "Si", "Si", "Si", "Si", "Mo", "Mo", "Mo", "Mo", "Mo", "Mo", "Mo", "Mo", "Mo", "Mo", "Mo", "Mo", "Mo", "Mo", "Mo", "Mo", "Mo", "Mo", "Mo", "Mo", "Mo", "Mo", "Mo", "Mo", "Si", "Si", "Si", "Si", "Si", "Si", "Si", "Si", "Sb", "Sb", "Sb", "Sb", "Sb", "Sb", "Sb", "Sb", "Sb", "Sb", "Sb", "Sb", "Sb", "Sb", "Sb", "Sb", "Sb", "Sb", "Sb", "Sb", "Sb", "Sb", "Sb", "Sb", "Sb", "Sb", "Sb", "Sb", "Sb", "Sb", "Sb", "Sb", "Sb", "Sb", "Sb", "Sb", "Sb", "Sb", "Sb", "Sb", "Sb", "Sb", "Sb", "Sb", "Sb", "Sb", "Sb", "Sb"], "positions_angstrom": [[-9.692, -7.34, 5.5], [-9.692, -2.466, 5.5], [-9.692, -12.214, 5.5], [-2.799, -2.466, 5.5], [-7.54, -9.729, 5.501], [-7.54, -4.854, 5.501], [-0.647, 0.02, 5.501], [-7.54, 0.02, 5.501], [-12.064, -8.529, 6.388], [-5.171, -8.529, 6.388], [-5.171, 1.219, 6.388], [-5.171, -3.655, 6.388], [-12.062, -6.092, 6.397], [-5.169, -6.092, 6.397], [-12.062, -10.966, 6.397], [-5.169, -1.218, 6.397], [-7.81, -7.31, 6.957], [-7.81, -2.436, 6.957], [-7.81, -12.184, 6.957], [-7.81, 2.439, 6.957], [-9.422, -9.749, 6.958], [-9.422, -4.875, 6.958], [-2.529, -0.001, 6.958], [-2.529, -4.875, 6.958], [-6.9, -9.748, 8.002], [-6.9, -4.874, 8.002], [-0.007, 0.001, 8.002], [-6.9, 0.001, 8.002], [-10.332, -7.312, 8.001], [-10.332, -2.438, 8.001], [-10.332, -12.186, 8.001], [-3.439, -2.438, 8.001], [-6.081, -12.185, 8.815], [-6.081, -7.311, 8.815], [-6.081, 2.437, 8.815], [-6.081, -2.437, 8.815], [-11.152, -9.748, 8.815], [-11.152, -4.874, 8.815], [-4.259, -0.0, 8.815], [-4.259, -4.874, 8.815], [-8.616, -8.53, 9.665], [-8.616, -3.656, 9.665], [-1.723, 1.218, 9.665], [-1.723, -3.656, 9.665], [-8.616, -6.093, 9.665], [-8.616, -1.218, 9.665], [-8.616, -10.967, 9.665], [-1.723, -1.218, 9.665], [-11.227, -7.311, 10.571], [-4.333, -7.314, 10.565], [-4.338, 2.441, 10.57], [-4.329, -2.436, 10.567], [-12.902, -9.746, 10.571], [-6.008, -9.748, 10.571], [-6.007, 0.005, 10.564], [-6.008, -4.877, 10.564], [-10.335, -9.744, 11.434], [-10.33, -4.878, 11.429], [-3.444, 0.003, 11.421], [-3.436, -4.874, 11.417], [-6.901, -12.179, 11.437], [-6.896, -7.311, 11.436], [-6.916, 2.444, 11.439], [-6.889, -2.438, 11.427], [-9.397, -7.313, 12.246], [-9.399, -2.447, 12.232], [-9.407, -12.177, 12.25], [-2.532, -2.438, 12.289], [-7.826, -9.744, 12.253], [-7.821, -4.88, 12.247], [-0.931, 0.008, 12.25], [-7.819, -0.002, 12.248], [-12.069, -8.529, 13.117], [-5.162, -8.534, 13.112], [-5.187, 1.22, 13.105], [-5.154, -3.659, 13.101], [-12.06, -6.096, 13.114], [-5.162, -6.097, 13.103], [-12.077, -10.966, 13.115], [-5.17, -1.219, 13.11], [-7.577, -7.315, 14.142], [-7.576, -2.442, 14.082], [-7.6, -12.176, 14.14], [-7.639, 2.444, 14.145], [-9.673, -9.739, 14.103], [-9.645, -4.874, 14.108], [-2.775, 0.008, 14.047], [-2.743, -4.885, 14.057], [-6.977, -9.751, 14.625], [-6.965, -4.886, 14.615], [-0.109, 0.005, 14.641], [-6.995, 0.008, 14.648], [-10.231, -7.302, 14.623], [-10.224, -2.456, 14.615], [-10.242, -12.163, 14.633], [-3.408, -2.443, 14.79], [-10.296, -4.976, 16.829], [-13.99, -2.545, 16.899], [-14.146, -7.266, 16.893], [-14.382, -12.088, 16.908], [-17.208, -14.959, 16.75], [-17.394, -4.793, 16.768], [-17.659, -9.454, 16.607], [-20.787, -12.388, 16.782], [-11.548, -7.291, 18.173], [-15.042, -4.856, 18.428], [-15.325, -9.567, 18.301], [-18.051, -12.29, 17.579], [-11.407, -2.632, 18.188], [-11.741, -11.97, 18.061], [-21.668, -10.002, 18.261], [-14.77, -0.113, 18.413], [-8.252, -2.521, 20.875], [-11.698, -0.084, 20.875], [-12.56, -4.349, 20.875], [-13.422, -8.613, 20.875], [-14.283, -12.878, 20.875], [-16.006, -1.912, 20.875], [-16.868, -6.176, 20.875], [-17.73, -10.441, 20.875], [-9.975, -4.552, 22.385], [-13.422, -2.115, 22.385], [-14.283, -6.38, 22.385], [-15.145, -10.644, 22.385], [-16.006, -14.909, 22.385], [-17.73, -3.942, 22.385], [-18.591, -8.207, 22.385], [-19.453, -12.472, 22.385], [-11.698, -6.582, 24.656], [-15.145, -4.146, 24.656], [-16.006, -8.41, 24.656], [-16.868, -12.675, 24.656], [-10.837, -2.318, 24.656], [-12.56, -10.847, 24.656], [-20.315, -10.238, 24.656], [-14.283, 0.119, 24.656], [-8.252, -2.521, 26.166], [-11.698, -0.084, 26.166], [-12.56, -4.349, 26.166], [-13.422, -8.613, 26.166], [-14.283, -12.878, 26.166], [-16.006, -1.912, 26.166], [-16.868, -6.176, 26.166], [-17.73, -10.441, 26.166]]}, "structure_relaxed_by_DFT": {"cell_angstrom": [[-6.893, 4.874, 0.0], [-6.893, -14.622, 0.0], [0.0, 0.0, 31.666]], "elements": ["Mo", "Mo", "Mo", "Mo", "Mo", "Mo", "Mo", "Mo", "Mo", "Mo", "Mo", "Mo", "Mo", "Mo", "Mo", "Mo", "Mo", "Mo", "Mo", "Mo", "Mo", "Mo", "Mo", "Mo", "Si", "Si", "Si", "Si", "Si", "Si", "Si", "Si", "Mo", "Mo", "Mo", "Mo", "Mo", "Mo", "Mo", "Mo", "Mo", "Mo", "Mo", "Mo", "Mo", "Mo", "Mo", "Mo", "Mo", "Mo", "Mo", "Mo", "Mo", "Mo", "Mo", "Mo", "Si", "Si", "Si", "Si", "Si", "Si", "Si", "Si", "Mo", "Mo", "Mo", "Mo", "Mo", "Mo", "Mo", "Mo", "Mo", "Mo", "Mo", "Mo", "Mo", "Mo", "Mo", "Mo", "Mo", "Mo", "Mo", "Mo", "Mo", "Mo", "Mo", "Mo", "Si", "Si", "Si", "Si", "Si", "Si", "Si", "Si", "Sb", "Sb", "Sb", "Sb", "Sb", "Sb", "Sb", "Sb", "Sb", "Sb", "Sb", "Sb", "Sb", "Sb", "Sb", "Sb", "Sb", "Sb", "Sb", "Sb", "Sb", "Sb", "Sb", "Sb", "Sb", "Sb", "Sb", "Sb", "Sb", "Sb", "Sb", "Sb", "Sb", "Sb", "Sb", "Sb", "Sb", "Sb", "Sb", "Sb", "Sb", "Sb", "Sb", "Sb", "Sb", "Sb", "Sb", "Sb"], "positions_angstrom": [[-9.692, -7.34, 5.5], [-9.692, -2.466, 5.5], [-9.692, -12.214, 5.5], [-2.799, -2.466, 5.5], [-7.54, -9.729, 5.501], [-7.54, -4.854, 5.501], [-0.647, 0.02, 5.501], [-7.54, 0.02, 5.501], [-12.064, -8.529, 6.388], [-5.171, -8.529, 6.388], [-5.171, 1.219, 6.388], [-5.171, -3.655, 6.388], [-12.062, -6.092, 6.397], [-5.169, -6.092, 6.397], [-12.062, -10.966, 6.397], [-5.169, -1.218, 6.397], [-7.81, -7.31, 6.957], [-7.81, -2.436, 6.957], [-7.81, -12.184, 6.957], [-7.81, 2.439, 6.957], [-9.422, -9.749, 6.958], [-9.422, -4.875, 6.958], [-2.529, -0.001, 6.958], [-2.529, -4.875, 6.958], [-6.9, -9.748, 8.002], [-6.9, -4.874, 8.002], [-0.007, 0.001, 8.002], [-6.9, 0.001, 8.002], [-10.332, -7.312, 8.001], [-10.332, -2.438, 8.001], [-10.332, -12.186, 8.001], [-3.439, -2.438, 8.001], [-6.081, -12.185, 8.815], [-6.081, -7.311, 8.815], [-6.081, 2.437, 8.815], [-6.081, -2.437, 8.815], [-11.152, -9.748, 8.815], [-11.152, -4.874, 8.815], [-4.259, -0.0, 8.815], [-4.259, -4.874, 8.815], [-8.616, -8.53, 9.665], [-8.616, -3.656, 9.665], [-1.723, 1.218, 9.665], [-1.723, -3.656, 9.665], [-8.616, -6.093, 9.665], [-8.616, -1.218, 9.665], [-8.616, -10.967, 9.665], [-1.723, -1.218, 9.665], [-11.218, -7.313, 10.551], [-4.326, -7.316, 10.545], [-4.326, 2.44, 10.548], [-4.325, -2.437, 10.55], [-12.908, -9.747, 10.552], [-6.015, -9.748, 10.55], [-6.016, 0.003, 10.548], [-6.014, -4.878, 10.546], [-10.328, -9.746, 11.414], [-10.327, -4.879, 11.414], [-3.439, 0.004, 11.407], [-3.433, -4.875, 11.407], [-6.91, -12.182, 11.419], [-6.908, -7.315, 11.42], [-6.924, 2.438, 11.418], [-6.904, -2.443, 11.408], [-9.397, -7.314, 12.255], [-9.4, -2.447, 12.238], [-9.399, -12.177, 12.255], [-2.518, -2.435, 12.275], [-7.828, -9.746, 12.252], [-7.829, -4.885, 12.246], [-0.937, 0.01, 12.247], [-7.83, -0.004, 12.245], [-12.072, -8.525, 13.099], [-5.17, -8.531, 13.097], [-5.19, 1.223, 13.084], [-5.165, -3.655, 13.086], [-12.067, -6.096, 13.099], [-5.168, -6.098, 13.088], [-12.078, -10.967, 13.091], [-5.179, -1.222, 13.087], [-7.58, -7.317, 14.14], [-7.575, -2.451, 14.08], [-7.598, -12.176, 14.148], [-7.622, 2.448, 14.122], [-9.689, -9.741, 14.087], [-9.66, -4.878, 14.099], [-2.808, 0.012, 14.036], [-2.769, -4.887, 14.058], [-6.994, -9.75, 14.612], [-6.984, -4.886, 14.603], [-0.11, 0.004, 14.62], [-7.002, 0.003, 14.632], [-10.239, -7.307, 14.611], [-10.233, -2.452, 14.6], [-10.258, -12.172, 14.612], [-3.399, -2.443, 14.727], [-10.332, -4.949, 16.821], [-14.032, -2.538, 16.894], [-14.196, -7.278, 16.899], [-14.326, -12.109, 16.877], [-17.206, -14.889, 16.755], [-17.418, -4.813, 16.758], [-17.599, -9.559, 16.629], [-20.83, -12.384, 16.789], [-11.574, -7.301, 18.12], [-15.05, -4.86, 18.394], [-15.26, -9.637, 18.284], [-18.138, -12.291, 17.693], [-11.426, -2.587, 18.133], [-11.692, -12.05, 18.013], [-21.625, -9.938, 18.189], [-14.79, -0.108, 18.367], [-8.221, -2.513, 20.775], [-11.668, -0.076, 20.775], [-12.53, -4.34, 20.775], [-13.391, -8.605, 20.775], [-14.253, -12.87, 20.775], [-15.976, -1.903, 20.775], [-16.838, -6.168, 20.775], [-17.699, -10.433, 20.775], [-9.945, -4.544, 22.285], [-13.391, -2.106, 22.285], [-14.253, -6.371, 22.285], [-15.114, -10.636, 22.285], [-15.976, -14.901, 22.285], [-17.699, -3.934, 22.285], [-18.561, -8.199, 22.285], [-19.423, -12.464, 22.285], [-11.668, -6.574, 24.556], [-15.114, -4.137, 24.556], [-15.976, -8.402, 24.556], [-16.838, -12.667, 24.556], [-10.806, -2.31, 24.556], [-12.53, -10.839, 24.556], [-20.284, -10.23, 24.556], [-14.253, 0.127, 24.556], [-8.221, -2.513, 26.067], [-11.668, -0.076, 26.067], [-12.53, -4.34, 26.067], [-13.391, -8.605, 26.067], [-14.253, -12.87, 26.067], [-15.976, -1.903, 26.067], [-16.838, -6.168, 26.067], [-17.699, -10.433, 26.067]]}, "work_of_adhesion_is_capped": "The calculated work to part is larger than the metal's own work of cohesion, so the work of adhesion is the latter. The work to part is the interface's, and a margin of under about 0.1 J/m² doesn't settle which would break first.", "notes_on_the_results": {"warnings": ["The first layer's atoms have moved sideways against one another by 1.0 Å in rms, so that layer has turned or rearranged under the rest of the film, and the results are for that structure. In PET-MAD this placing takes 0.91 J/m² to part, against a median of 0.91 for all 16."]}, "run_times": ["search of a film's placings with PET-MAD (144 atoms): 240 s on 16 vCPUs (AMD EPYC).", "r²SCAN+rVV10 relaxation of a slab, 5 runs (48 to 144 atoms): 44 to 1,202 s each on 16 vCPUs (AMD EPYC, Intel Xeon)."]}